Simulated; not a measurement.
{"formula": "ZrTiB4", "space_group": "P6/mmm", "property": "Bader charges", "method": {"name": "r²SCAN, with Bader's analysis of the density", "program": "our DFT code", "known_error": "In our tests on over 100 crystals, our DFT code's and VASP's mean charges of an element differed by 0.01 e in the median, and by about 0.3 e at most, in perchlorates, where our DFT code's match a calculation with all the electrons."}, "notes": ["A Bader charge is not an oxidation state: in a salt it's usually smaller, and in an alloy it also counts how the atoms share the space.", "Our own script averages the atoms' charges, and gives any maximum of the density on a bond between two like atoms of a non-metal or metalloid to those atoms.", "Electrons between the atoms, as in an electride, count as an atom's unless the density has a maximum there."], "values": {"mean_charges_e": {"Zr": 1.58, "Ti": 1.56, "B": -0.79}, "mean_basin_volumes_Å3": {"Zr": 11.8, "Ti": 8.4, "B": 9.0}}, "structure": {"cell": {"a": 3.096, "c": 6.789}, "sites": [["Zr", "1a", 0, 0, 0], ["Ti", "1b", 0, 0, 0.5], ["B", "4h", "1/3", "2/3", 0.2665]], "relaxed_in": "r²SCAN", "starting_structure": "a calculated one from the Materials Project"}, "ground_state": {"method": "r²SCAN", "program": "our DFT code", "energy_above_hull_meV_per_atom": 19, "magnetic_order": "none"}, "run_times": {"this_property": ["Our DFT code, r²SCAN single point with Bader charges (6 atoms, 2,048 k-points): 11 s on 4 vCPUs (AMD EPYC)."]}}